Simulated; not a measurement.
{"formula": "C16H13IN2O", "space_group": "P-1", "property": "orbital make-up of the electronic states", "method": {"name": "r²SCAN+rVV10, with Löwdin's projections of the states", "program": "our DFT code", "known_error": "In our tests on 61 crystals, our DFT code and VASP agreed within 0.05 eV on a centre and 1 point on a share nine times in ten, but another choice of orbitals often changes a share by 10 to 60% of itself, and typically moves a centre by 0.1 eV, or by 0.3 for an early metal's d and 0.7 for a metal's p."}, "notes": ["Our DFT code projects the states on free atoms' orbitals, made orthogonal by Löwdin's method, and our own script averages over energy, so counts and shares are approximate.", "A shell's centre is the mean energy of the middle 80% of its filled states, over all its element's atoms, and its marks are the means around their 10% and 90% points. Its count includes its share of the bonds, so a formally empty shell has one too.", "What a shell has below the lowest energy that is counted, as in the 2s bands of N, O and F, is left out, so its count can be short.", "Energies are from the valence-band top, and states are counted down to −12 eV. A shell may have gaps between its marks, so its centre is a mean and needn't be a level. Weight in a distant band can pull a mark far out, and the centre too.", "The shares of the highest filled and the lowest empty state are means over any states that are degenerate with them. Those within 0.3 eV can differ, since a flatter band nearby can outweigh that state.", "The rest of the states lies in shells that aren't named, such as most elements' outer s, or in no orbital, as between the atoms.", "These states are calculated without spin–orbit coupling, which would split I 5p.", "The remaining notes are on the crystal's structure and ground state.", "In a crystal of molecules, the gap in r²SCAN+rVV10 was typically 35 to 45% narrower than by G₀W₀ in our tests."], "structure": {"cell": {"a": 8.256, "b": 8.544, "c": 9.891, "alpha": 102.16, "beta": 95.86, "gamma": 95.49}, "sites": [["C", "2i", 0.0226, 0.448, 0.3224], ["C", "2i", 0.0424, 0.1913, 0.3516], ["C", "2i", 0.1166, 0.0606, 0.3778], ["C", "2i", 0.1348, 0.3689, 0.7195], ["C", "2i", 0.1362, 0.3391, 0.3593], ["C", "2i", 0.1402, 0.7946, 0.6825], ["C", "2i", 0.1845, 0.9532, 0.9309], ["C", "2i", 0.2301, 0.9313, 0.797], ["C", "2i", 0.2478, 0.5302, 0.7369], ["C", "2i", 0.2632, 0.0797, 0.036], ["C", "2i", 0.2867, 0.0812, 0.4122], ["C", "2i", 0.305, 0.36, 0.3936], ["C", "2i", 0.3557, 0.0364, 0.7696], ["C", "2i", 0.3802, 0.2286, 0.4203], ["C", "2i", 0.3893, 0.1853, 0.0099], ["C", "2i", 0.4345, 0.1614, 0.8765], ["H", "2i", 0.0465, 0.9446, 0.3705], ["H", "2i", 0.0883, 0.8702, 0.953], ["H", "2i", 0.1298, 0.3344, 0.8197], ["H", "2i", 0.1766, 0.2696, 0.6481], ["H", "2i", 0.1496, 0.7183, 0.4789], ["H", "2i", 0.2282, 0.0957, 0.1401], ["H", "2i", 0.3247, 0.5285, 0.6529], ["H", "2i", 0.3252, 0.5619, 0.837], ["H", "2i", 0.3459, -0.0212, 0.4313], ["H", "2i", 0.3759, 0.4748, 0.3974], ["H", "2i", 0.3905, 0.0195, 0.6658], ["H", "2i", 0.4501, 0.283, 0.0929], ["H", "2i", 0.5125, 0.2395, 0.4446], ["O", "2i", 0.2217, 0.7838, 0.5638], ["N", "2i", 0.0314, 0.6017, 0.3341], ["N", "2i", 0.1256, 0.6413, 0.7291], ["I", "2i", 0.3694, 0.6885, 0.1682]], "relaxed_in": "r²SCAN+rVV10", "starting_structure": "a measured one from the Crystallography Open Database"}, "values": {"filled_shells": {"C 2p": {"electrons_per_atom": 2.7, "centre_eV": -4.91, "lower_mark_eV": -9.3, "upper_mark_eV": -1.3}, "H 1s": {"electrons_per_atom": 0.7, "centre_eV": -5.78, "lower_mark_eV": -9.9, "upper_mark_eV": -2.9}, "O 2p": {"electrons_per_atom": 4.7, "centre_eV": -3.89, "lower_mark_eV": -8.4, "upper_mark_eV": -1.3}, "N 2p": {"electrons_per_atom": 3.5, "centre_eV": -3.88, "lower_mark_eV": -9.2, "upper_mark_eV": -0.1}, "I 5p": {"electrons_per_atom": 4.9, "centre_eV": -1.57, "lower_mark_eV": -4.2, "upper_mark_eV": -0.4}}, "shares_within_0.3_eV_of_the_valence_band_top_percent": {"N 2p": 55, "C 2p": 18, "I 5p": 11, "H 1s": 9, "O 2p": 5, "the rest": 3}, "shares_within_0.3_eV_of_the_conduction_band_bottom_percent": {"C 2p": 75, "N 2p": 15, "H 1s": 2, "O 2p": 1, "I 5p": 1, "the rest": 6}, "shares_of_the_highest_filled_state_percent": {"N 2p": 58, "C 2p": 18, "H 1s": 10, "I 5p": 7, "O 2p": 4, "the rest": 3}, "shares_of_the_lowest_empty_state_percent": {"C 2p": 75, "N 2p": 14, "H 1s": 3, "I 5p": 2, "O 2p": 1, "the rest": 6}}, "ground_state": {"method": "r²SCAN+rVV10", "program": "our DFT code", "energy_above_hull_meV_per_atom": 240, "magnetic_order": "none"}, "notes_on_the_results": {"notes": ["The remaining notes are on the crystal's structure and ground state.", "Its volume ends 6% smaller than in the measured structure from which it began. The calculation leaves out thermal and zero-point expansion."]}, "run_times": {"this_property": ["Our DFT code, r²SCAN+rVV10 single point with density of states (66 atoms, 3×3×3 k-mesh, 294-point k-mesh for the density of states): 5.5 min on 16 vCPUs (Intel Xeon)."]}}